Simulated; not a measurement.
{"formula": "Fe2P2O7", "space_group": "P2_1/c", "property": "band gap", "method": {"name": "HSE06, without phonons or spin–orbit coupling", "program": "dft", "known_error": "In our tests on 44 magnetic insulators of 3d metals, HSE06 missed the measured gap, mostly an edge of absorption, by 0.7 eV on average, and was usually too wide."}, "notes": ["Excitations within a partly filled d shell can absorb light far below this gap.", "Coordinates of k are in the reciprocal axes of the conventional cell.", "The remaining notes are on the crystal's structure and ground state.", "r²SCAN+U can choose the wrong magnetic order, or give one to a crystal that really has none."], "caution": "The crystal's structure or ground state is in some doubt; see the notes after the results.", "structure": {"cell": {"a": 4.509, "b": 9.991, "c": 5.459, "beta": 97.06}, "sites": [["Fe", "4e", 0.3853, 0.1568, 0.5992], ["P", "4e", 0.1444, 0.6104, 0.3452], ["O", "2a", 0, 0, 0], ["O", "4e", 0.1114, 0.2004, 0.2603], ["O", "4e", 0.288, 0.5381, 0.1432], ["O", "4e", 0.3793, 0.6812, 0.524]], "relaxed_in": "r²SCAN+U (U = 2.5 eV on Fe)", "starting_structure": "a measured one from the Crystallography Open Database"}, "values": {"band_gap_eV": 4.12, "gap_type": "indirect", "valence_top_at": "zone-boundary point k = (0.5, 0.5, 0)", "conduction_bottom_at": "Γ", "least_direct_gap_eV": 4.15, "least_direct_gap_at": "Γ", "sizes_of_the_largest_moments_within_atomic_spheres_μB": {"Fe": 3.44}}, "ground_state": {"method": "r²SCAN+U", "program": "dft", "energy_above_hull_meV_per_atom": 0, "band_gap_eV": 3.43, "magnetic_order": "antiferromagnetic"}, "notes_on_the_results": {"notes": ["The remaining notes are on the crystal's structure and ground state.", "Its volume ends 7% larger than in the measured structure from which it began, which is beyond the usual error."]}, "run_times": {"this_property": ["HSE06 single point with band energies (22 atoms, 20 k-points, bands at 4 k-points, spin-polarised): 57 s on 16 vCPUs (AMD EPYC)."]}}